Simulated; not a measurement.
{"formula": "NiCr2TiO6", "space_group": "R3", "property": "infrared spectrum", "method": {"name": "r²SCAN+U (U = 2.4 eV on Ni, 1 eV on Cr and 1.4 eV on Ti), from the harmonic vibrations at Γ and the Born charges, with those charges from Berry phases, and with the electronic permittivity in HSE06", "program": "dft", "known_error": "In our tests of r²SCAN on 200 measured infrared and Raman lines of 41 crystals, half of the frequencies were within 1.6% and nine in ten within 7%, soft ones worst, but no intensity was compared with a measurement; none of those tests was on a magnet."}, "notes": ["In our tests HSE06's electronic permittivity was 5% below the measured one in MnO, and 7 to 25% below PBEsol+U's in four oxides.", "By symmetry, the optical modes are 9A + 9E, seen in both Raman and infrared spectra.", "Only a few kinds of bond are examined in naming a mode's motion, so it may also stretch others.", "The lines are at their harmonic, transverse frequencies. Stability away from Γ wasn't calculated. Intensities are areas, averaged over directions and for a mole of the formula as it's written. A relative one has the largest as 100. Brackets give the direction of the field that is absorbed. Only the main shares of the kinetic energy are given.", "The remaining notes are on the crystal's structure and ground state.", "In our tests on oxides, the gap in r²SCAN with a U missed measured ones by 0.5 eV on average, and was about as often too wide as too narrow.", "r²SCAN+U can choose the wrong magnetic order, or give one to a crystal that really has none."], "values": {"infrared_active_lines": 18, "strongest_line_cm-1": 461, "its_intensity_km_per_mol": 2152, "total_intensity_km_per_mol": 9933, "highest_polar_longitudinal_frequency_cm-1": 755, "lines": [{"frequency_cm-1": 209, "symmetry": "A (∥ c)", "relative_intensity": 0, "raman_active": true, "kinetic_energy": "Ni 58%, Cr 23%"}, {"frequency_cm-1": 246, "symmetry": "E (⊥ c)", "relative_intensity": 5, "raman_active": true, "kinetic_energy": "Ni 69%"}, {"frequency_cm-1": 256, "symmetry": "A (∥ c)", "relative_intensity": 14, "raman_active": true, "kinetic_energy": "Cr 43%, Ti 33%, Ni 16%"}, {"frequency_cm-1": 281, "symmetry": "E (⊥ c)", "relative_intensity": 13, "raman_active": true, "kinetic_energy": "Cr 47%, Ti 34%, O 17%"}, {"frequency_cm-1": 315, "symmetry": "E (⊥ c)", "relative_intensity": 3, "raman_active": true, "kinetic_energy": "O 85%"}, {"frequency_cm-1": 357, "symmetry": "E (⊥ c)", "relative_intensity": 11, "raman_active": true, "kinetic_energy": "Cr 48%, O 31%, Ti 17%"}, {"frequency_cm-1": 361, "symmetry": "A (∥ c)", "relative_intensity": 37, "raman_active": true, "kinetic_energy": "O 70%, Cr 30%"}, {"frequency_cm-1": 408, "symmetry": "A (∥ c)", "relative_intensity": 0, "raman_active": true, "kinetic_energy": "Cr 43%, Ti 26%, O 24%"}, {"frequency_cm-1": 416, "symmetry": "E (⊥ c)", "relative_intensity": 27, "raman_active": true, "kinetic_energy": "O 74%, Cr 23%"}, {"frequency_cm-1": 429, "symmetry": "A (∥ c)", "relative_intensity": 9, "raman_active": true, "kinetic_energy": "O 93%"}, {"frequency_cm-1": 461, "symmetry": "E (⊥ c)", "relative_intensity": 100, "raman_active": true, "kinetic_energy": "O 82%", "motion": "stretches Cr–O"}, {"frequency_cm-1": 491, "symmetry": "A (∥ c)", "relative_intensity": 57, "raman_active": true, "kinetic_energy": "O 86%", "motion": "stretches Cr–O"}, {"frequency_cm-1": 502, "symmetry": "E (⊥ c)", "relative_intensity": 74, "raman_active": true, "kinetic_energy": "O 89%", "motion": "stretches Cr–O"}, {"frequency_cm-1": 522, "symmetry": "A (∥ c)", "relative_intensity": 24, "raman_active": true, "kinetic_energy": "O 84%", "motion": "stretches Ti–O"}, {"frequency_cm-1": 570, "symmetry": "E (⊥ c)", "relative_intensity": 77, "raman_active": true, "kinetic_energy": "O 91%", "motion": "stretches Cr–O and Ti–O"}, {"frequency_cm-1": 597, "symmetry": "E (⊥ c)", "relative_intensity": 3, "raman_active": true, "kinetic_energy": "O 94%", "motion": "stretches Cr–O"}, {"frequency_cm-1": 637, "symmetry": "A (∥ c)", "relative_intensity": 5, "raman_active": true, "kinetic_energy": "O 99%", "motion": "stretches Cr–O"}, {"frequency_cm-1": 687, "symmetry": "A (∥ c)", "relative_intensity": 2, "raman_active": true, "kinetic_energy": "O 99%", "motion": "stretches Ti–O and Cr–O"}]}, "structure": {"cell": {"a": 5.01, "c": 13.675}, "sites": [["Ni", "3a", 0, 0, 0], ["Cr", "3a", 0, 0, 0.2029], ["Cr", "3a", 0, 0, 0.6997], ["Ti", "3a", 0, 0, 0.4987], ["O", "9b", 0.0013, 0.3136, 0.1072], ["O", "9b", 0.0416, 0.6777, 0.2697]], "relaxed_in": "r²SCAN+U (U = 2.4 eV on Ni, 1 eV on Cr and 1.4 eV on Ti)", "starting_structure": "a calculated one from the Alexandria database"}, "ground_state": {"method": "r²SCAN+U", "program": "dft", "energy_above_hull_meV_per_atom": 16, "magnetic_order": "ferrimagnetic"}, "notes_on_the_results": {"notes": ["The Born charges, as means over directions and each element's atoms, are 2.25 for Ni, 3.20 for Cr, 5.32 for Ti and −2.33 for O. A line's dipole needn't follow from the mean Born charges, since their principal values run from 2.65 to 3.88 for Cr and from −3.64 to −1.19 for O."]}, "run_times": {"this_property": ["r²SCAN+U finite-difference Γ-point phonons with their ground state (10 atoms, 162 k-points, spin-polarised): 2.0 min on 16 vCPUs (AMD EPYC).", "r²SCAN+U single point with Berry-phase polarisation (10 atoms, 6×6×6 k-mesh, spin-polarised): 16 s on 4 vCPUs (AMD EPYC).", "r²SCAN+U single point with Berry-phase polarisation, 20 runs (10 atoms, 6×6×6 k-mesh, spin-polarised): 15 to 27 s each on 16 vCPUs (AMD EPYC), summing to 6.2 min.", "HSE06 single point (10 atoms, 50 k-points, spin-polarised): 18 s on 16 vCPUs (AMD EPYC).", "HSE06 DFPT permittivity and Born charges with their ground state (10 atoms, 50 k-points, further k-points of its own for the field's response, spin-polarised): 1.9 min on 16 vCPUs (AMD EPYC).", "Together these used 2.8 vCPU-hours."]}}